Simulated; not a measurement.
{"formula": "Ba2Au4AlSn3", "space_group": "P-4m2", "property": "plasma frequency and Fermi velocity", "method": {"name": "r²SCAN", "program": "The DFT code and BoltzTraP2 26.3.1", "known_error": "In our tests on 28 metals, its plasma frequencies missed the measured ones by 13% in the median and were mostly too high, most of all in the magnets Fe and FeSn, at 1.7 and 2.6 times the measured."}, "notes": ["BoltzTraP2 interpolated the bands from 216 irreducible k-points. The sums over the Fermi surface are at 300 K, without spin–orbit coupling. The plasma frequency is Drude's, unscreened. All electrons are taken to have one mean free path λ, which isn't calculated. Correlations that make electrons heavier are left out."], "structure": {"cell": {"a": 4.77, "c": 11.146}, "sites": [["Ba", "2g", 0, 0.5, 0.246], ["Au", "1a", 0, 0, 0], ["Au", "1b", 0.5, 0.5, 0], ["Au", "2g", 0, 0.5, 0.6195], ["Al", "1c", 0.5, 0.5, 0.5], ["Sn", "1d", 0, 0, 0.5], ["Sn", "2g", 0, 0.5, 0.87]], "relaxed_in": "r²SCAN", "starting_structure": "a calculated one from the Alexandria database"}, "values": {"plasma_frequency_eV": 4.77, "rms_fermi_velocity_1e5_m_per_s": 7.37, "resistivity_times_mean_free_path_1e-16_ohm_m2": 16.2, "lowest_plasma_frequency_eV": 3.83, "highest_plasma_frequency_eV": 5.18, "resistivity_times_mean_free_path_along_best_axis_1e-16_ohm_m2": 13.7, "resistivity_times_mean_free_path_along_worst_axis_1e-16_ohm_m2": 25.5}, "ground_state": {"method": "r²SCAN", "program": "dft", "energy_above_hull_meV_per_atom": 33, "magnetic_order": "none"}, "notes_on_the_results": {"notes": ["The plasma frequency is 5.18 eV in the ab plane and 3.83 along c, with a root mean square of 4.77. On their own k-mesh, these sums have 0.41 states per eV and atom at the Fermi level.", "The resistivity times λ is 13.7 × 10⁻¹⁶ Ω m² in the ab plane and 25.5 along c, with a harmonic mean of 16.2."]}, "run_times": {"this_property": ["r²SCAN single point with band energies (10 atoms, 192 k-points, bands at 40 k-points): 24 s on 4 vCPUs (AMD EPYC).", "r²SCAN single point with band energies, 4 runs (10 atoms, 192 k-points): from 14 s (bands at 92 k-points) to 38 s (bands at 320 k-points) on 16 vCPUs (AMD EPYC), summing to 1.7 min.", "BoltzTraP2, band interpolation and Boltzmann transport, 3 runs (10 atoms): from 5 s (6 bands, 216 irreducible k-points) to 6 s (6 bands, 92 irreducible k-points) on 4 vCPUs (AMD EPYC), summing to 17 s.", "Together these used 30 vCPU-minutes."]}}